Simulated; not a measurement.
{"series": "Core levels of the products of the adsorption of the compounds M(NMe2)4 on bare W(110)", "what_changes": "the central atom M", "about": "These values are gathered from the members' own records, and the series may have further members that aren't given here. A pair of members is compared in the methods that have both. The methods disagree on it if two put it in opposite orders, each by more than any stated margin, and it's otherwise too close to tell if one is within that margin. Signs are counted likewise. A percentage is null where the mean size is within the margin. Agreement between methods doesn't show that they're right.", "quantities": [{"quantity": "shift of the named atom's line from the free molecule's, in eV", "methods_and_checks": ["Plane-wave PAW DFT in VASP 6.6.1, as the difference of total energies with and without a core hole, corrected on a surface for the hole's periodic images. Each functional takes the same structure, which r²SCAN+rVV10 in our DFT code relaxed, mostly from a learned potential's proposal. Each element's binding energies are tied to one measured line, so the functionals' agreement on their size shows little, and it's their changes between members that test them. The runs have a frozen core, and on our test molecules r²SCAN's 2p shifts of Al, Si, P and S were on average 6 to 7% larger than all-electron PySCF's, by up to 0.6 eV, and some metals' were off by as large a share or more. A small shift whose initial- and final-state parts nearly cancel can be off by a larger one. A member with unlike atoms of an element gives the sort that its note names. Unless the quantity names an element, that atom can be of another element from one member to the next, as the one that binds comes first. Outside metals each face has its own zero, its vacuum level, so a change of binding energy between faces includes that of their potentials, and spectra wouldn't show it as it stands. Members can differ in their site and coverage, and their own records have the known errors."], "members": [{"member": "Ti(NMe2)4", "note": "2p3/2 of Ti in C8H23N4Ti, bonded to H and 4 N; counted from free Ti(NMe2)4's Ti bonded to 4 N; its own record has a doubt; its sort is unchecked against measurements. The runs have no spin, and for such a Ti cases with and without spin compare poorly.", "RPBE": -0.85, "PBEsol": -0.56}, {"member": "Zr(NMe2)4", "note": "3d5/2 of Zr in C8H23N4Zr, bonded to H and 4 N, and to 2 W of the surface; counted from free Zr(NMe2)4's Zr bonded to 4 N; its sort is unchecked against measurements", "r²SCAN": -0.24, "RPBE": -0.39, "PBEsol": -0.12}, {"member": "Mo(NMe2)4", "note": "3d5/2 of Mo in C8H22MoN4, bonded to H and 4 N, and to 2 W of the surface; counted from free Mo(NMe2)4's Mo bonded to 4 N; its sort is unchecked against measurements", "r²SCAN": -0.5, "RPBE": -0.59, "PBEsol": -0.32}, {"member": "Sn(NMe2)4", "note": "3d5/2 of Sn in C4H12N2Sn, bonded to 2 N, and to 4 W of the surface; counted from free Sn(NMe2)4's Sn bonded to 4 N; its sort is unchecked against measurements", "r²SCAN": -1.35, "RPBE": -1.45, "PBEsol": -1.25}, {"member": "Hf(NMe2)4", "note": "4f7/2 of Hf in C8H23HfN4, bonded to 4 N; counted from free Hf(NMe2)4's Hf bonded to 4 N; its sort is unchecked against measurements", "r²SCAN": -0.12, "RPBE": -0.27, "PBEsol": -0.06}]}, {"quantity": "N 1s binding energy from the Fermi level, in eV", "methods_and_checks": ["Plane-wave PAW DFT in VASP 6.6.1, as the difference of total energies with and without a core hole, corrected on a surface for the hole's periodic images. Each functional takes the same structure, which r²SCAN+rVV10 in our DFT code relaxed, mostly from a learned potential's proposal. Each element's binding energies are tied to one measured line, so the functionals' agreement on their size shows little, and it's their changes between members that test them. The runs have a frozen core, and on our test molecules r²SCAN's 2p shifts of Al, Si, P and S were on average 6 to 7% larger than all-electron PySCF's, by up to 0.6 eV, and some metals' were off by as large a share or more. A small shift whose initial- and final-state parts nearly cancel can be off by a larger one. A member with unlike atoms of an element gives the sort that its note names. Unless the quantity names an element, that atom can be of another element from one member to the next, as the one that binds comes first. Outside metals each face has its own zero, its vacuum level, so a change of binding energy between faces includes that of their potentials, and spectra wouldn't show it as it stands. Members can differ in their site and coverage, and their own records have the known errors."], "members": [{"member": "Ti(NMe2)4", "note": "1s of N in C8H23N4Ti, bonded to 2 C and Ti, and to W of the surface; its sort is unchecked against measurements", "r²SCAN": 398.83, "RPBE": 398.83, "PBEsol": 399.0}, {"member": "Zr(NMe2)4", "note": "1s of N in C8H23N4Zr, bonded to 2 C and Zr, and to 2 W of the surface; its sort is unchecked against measurements", "r²SCAN": 399.04, "RPBE": 399.1, "PBEsol": 399.28}, {"member": "Mo(NMe2)4", "note": "1s of N in C8H22MoN4, bonded to 2 C and Mo, and to W of the surface; the mean of 2 at 397.93 and 1 at 398.63 in r²SCAN; its sort is unchecked against measurements", "r²SCAN": 398.17, "RPBE": 398.24, "PBEsol": 398.45}, {"member": "Sn(NMe2)4", "note": "1s of N in C2H6N, bonded to 2 C, and to 2 W of the surface; its sort is unchecked against measurements", "r²SCAN": 398.54, "RPBE": 398.63, "PBEsol": 398.77}, {"member": "Hf(NMe2)4", "note": "1s of N in C8H23HfN4, bonded to 2 C and Hf, and to W of the surface; its sort is unchecked against measurements", "r²SCAN": 398.82, "RPBE": 398.85, "PBEsol": 398.99}], "agreement": {"margin": 0.1, "all methods": {"on_each_member's_sign": {"agree": 5, "disagree": 0}, "on_each_pair's_order": {"agree": 9, "disagree": 0, "too_close_to_tell": 1}}, "RPBE against r²SCAN": {"on_each_member's_sign": {"agree": 5, "disagree": 0}, "on_each_pair's_order": {"agree": 9, "disagree": 0, "too_close_to_tell": 1}, "mean_difference": 0.05, "mean_absolute_difference_as_percent_of_the_mean_size": 0.0, "mean_absolute_difference_in_changes_between_members_as_percent_of_their_mean_size": 10.8}, "PBEsol against r²SCAN": {"on_each_member's_sign": {"agree": 5, "disagree": 0}, "on_each_pair's_order": {"agree": 9, "disagree": 0, "too_close_to_tell": 1}, "mean_difference": 0.218, "mean_absolute_difference_as_percent_of_the_mean_size": 0.1, "mean_absolute_difference_in_changes_between_members_as_percent_of_their_mean_size": 14.3}}}, {"quantity": "C 1s binding energy from the Fermi level, in eV", "methods_and_checks": ["Plane-wave PAW DFT in VASP 6.6.1, as the difference of total energies with and without a core hole, corrected on a surface for the hole's periodic images. Each functional takes the same structure, which r²SCAN+rVV10 in our DFT code relaxed, mostly from a learned potential's proposal. Each element's binding energies are tied to one measured line, so the functionals' agreement on their size shows little, and it's their changes between members that test them. The runs have a frozen core, and on our test molecules r²SCAN's 2p shifts of Al, Si, P and S were on average 6 to 7% larger than all-electron PySCF's, by up to 0.6 eV, and some metals' were off by as large a share or more. A small shift whose initial- and final-state parts nearly cancel can be off by a larger one. A member with unlike atoms of an element gives the sort that its note names. Unless the quantity names an element, that atom can be of another element from one member to the next, as the one that binds comes first. Outside metals each face has its own zero, its vacuum level, so a change of binding energy between faces includes that of their potentials, and spectra wouldn't show it as it stands. Members can differ in their site and coverage, and their own records have the known errors."], "members": [{"member": "Ti(NMe2)4", "note": "1s of C in C8H23N4Ti, bonded to 2 H and N, and to 3 W of the surface; its sort is unchecked against measurements", "r²SCAN": 285.47, "RPBE": 285.47, "PBEsol": 285.54}, {"member": "Zr(NMe2)4", "note": "1s of C in C8H23N4Zr, bonded to H and N, and to 3 W of the surface; its sort is unchecked against measurements", "r²SCAN": 284.28, "RPBE": 284.35, "PBEsol": 284.52}, {"member": "Mo(NMe2)4", "note": "1s of C in C8H22MoN4, bonded to 2 H and N, and to 3 W of the surface; its sort is unchecked against measurements", "r²SCAN": 285.08, "RPBE": 285.12, "PBEsol": 285.22}, {"member": "Sn(NMe2)4", "note": "1s of C in C2H6N, bonded to 3 H and N; its sort is unchecked against measurements", "r²SCAN": 285.4, "RPBE": 285.36, "PBEsol": 285.33}, {"member": "Hf(NMe2)4", "note": "1s of C in C8H23HfN4, bonded to 2 H and N, and to 3 W of the surface; its sort is unchecked against measurements", "r²SCAN": 285.46, "RPBE": 285.47, "PBEsol": 285.55}], "agreement": {"margin": 0.1, "all methods": {"on_each_member's_sign": {"agree": 5, "disagree": 0}, "on_each_pair's_order": {"agree": 7, "disagree": 0, "too_close_to_tell": 3}}, "RPBE against r²SCAN": {"on_each_member's_sign": {"agree": 5, "disagree": 0}, "on_each_pair's_order": {"agree": 7, "disagree": 0, "too_close_to_tell": 3}, "mean_difference": 0.016, "mean_absolute_difference_as_percent_of_the_mean_size": 0.0, "mean_absolute_difference_in_changes_between_members_as_percent_of_their_mean_size": 9.4}, "PBEsol against r²SCAN": {"on_each_member's_sign": {"agree": 5, "disagree": 0}, "on_each_pair's_order": {"agree": 7, "disagree": 0, "too_close_to_tell": 3}, "mean_difference": 0.094, "mean_absolute_difference_as_percent_of_the_mean_size": 0.0, "mean_absolute_difference_in_changes_between_members_as_percent_of_their_mean_size": 25.0}}}, {"quantity": "shift from the substrate's own line, of a surface atom that the species has changed, in eV", "methods_and_checks": ["Plane-wave PAW DFT in VASP 6.6.1, as the difference of total energies with and without a core hole, corrected on a surface for the hole's periodic images. Each functional takes the same structure, which r²SCAN+rVV10 in our DFT code relaxed, mostly from a learned potential's proposal. Each element's binding energies are tied to one measured line, so the functionals' agreement on their size shows little, and it's their changes between members that test them. The runs have a frozen core, and on our test molecules r²SCAN's 2p shifts of Al, Si, P and S were on average 6 to 7% larger than all-electron PySCF's, by up to 0.6 eV, and some metals' were off by as large a share or more. A small shift whose initial- and final-state parts nearly cancel can be off by a larger one. A member with unlike atoms of an element gives the sort that its note names. Unless the quantity names an element, that atom can be of another element from one member to the next, as the one that binds comes first. Outside metals each face has its own zero, its vacuum level, so a change of binding energy between faces includes that of their potentials, and spectra wouldn't show it as it stands. Members can differ in their site and coverage, and their own records have the known errors."], "members": [{"member": "Ti(NMe2)4", "note": "4f7/2 of surface W bonded to H and 10 W, and to N and C of the species; its sort is unchecked against measurements", "r²SCAN": 0.14, "RPBE": 0.13, "PBEsol": 0.12}, {"member": "Zr(NMe2)4", "note": "4f7/2 of surface W bonded to H and 10 W, and to C and Zr of the species; its sort is unchecked against measurements", "r²SCAN": -0.23, "RPBE": -0.22, "PBEsol": -0.22}, {"member": "Mo(NMe2)4", "note": "4f7/2 of surface W bonded to H and 10 W, and to N and C of the species; its sort is unchecked against measurements", "r²SCAN": 0.3, "RPBE": 0.27, "PBEsol": 0.26}, {"member": "Sn(NMe2)4", "note": "4f7/2 of surface W bonded to 10 W, and to N of the species; its sort is unchecked against measurements", "r²SCAN": -0.19, "RPBE": -0.19, "PBEsol": -0.18}, {"member": "Hf(NMe2)4", "note": "4f7/2 of surface W bonded to 10 W, and to N and C of the species; its sort is unchecked against measurements", "r²SCAN": 0.03, "RPBE": 0.02, "PBEsol": 0.02}], "agreement": {"margin": 0.1, "all methods": {"on_each_member's_sign": {"agree": 4, "disagree": 0, "too_close_to_tell": 1}, "on_each_pair's_order": {"agree": 8, "disagree": 0, "too_close_to_tell": 2}}, "RPBE against r²SCAN": {"on_each_member's_sign": {"agree": 4, "disagree": 0, "too_close_to_tell": 1}, "on_each_pair's_order": {"agree": 9, "disagree": 0, "too_close_to_tell": 1}, "mean_difference": -0.008, "mean_absolute_difference_as_percent_of_the_mean_size": 6.7, "mean_absolute_difference_in_changes_between_members_as_percent_of_their_mean_size": 6.5}, "PBEsol against r²SCAN": {"on_each_member's_sign": {"agree": 4, "disagree": 0, "too_close_to_tell": 1}, "on_each_pair's_order": {"agree": 8, "disagree": 0, "too_close_to_tell": 2}, "mean_difference": -0.01, "mean_absolute_difference_as_percent_of_the_mean_size": 10.1, "mean_absolute_difference_in_changes_between_members_as_percent_of_their_mean_size": 9.4}}}]}